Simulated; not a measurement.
{"formula": "La4GeAsI2", "space_group": "P2/m", "property": "optical response and colour of a metal", "method": {"name": "r²SCAN+rVV10", "program": "dft", "known_error": "In our tests on 21 metals, its reflectance near 633 nm missed the measured one by 4 percentage points in the median, but by 19 to 28 in copper, TiN and AuAl₂, and in an earlier test by 38 in VN."}, "notes": ["The spectrum is that of independent particles, without local fields or spin–orbit coupling. The free electrons' damping isn't calculated, but taken as 0.1 eV. The transitions between bands are smeared by 0.1 eV, and their lifetimes, which would smooth peaks and dips, are left out.", "A reflectance is a flat surface's at normal incidence, and the colour is that of its mirror reflection in daylight. They and ε are means over polarisations. The film is free-standing and has that mean ε, and the sunlight is AM1.5G. The sphere is far smaller than the wavelength, and a value for a range is a mean over photon energy. The dip is the lowest clear local minimum from 390 to 750 nm, and its place is only rough.", "r²SCAN+rVV10 misplaces the f levels of La, so the transitions from or to them are unreliable.", "The lowest plasmon is taken as the first energy at which ε₁ rises through zero with an ε₂ under 2, or under 5 if that zero is sharp. The strongest peak of energy loss can lie far higher. Over 8 eV ε₁ often grazes zero, so the plasmon can be many eV wide, and another zero could have counted. Its energy hasn't been tested against measurement."], "structure": {"cell": {"a": 7.643, "b": 4.412, "c": 8.139, "beta": 108.23}, "sites": [["La", "2m", 0.2652, 0, 0.7982], ["La", "2n", 0.2335, 0.5, 0.2031], ["Ge", "1a", 0, 0, 0], ["As", "1e", 0.5, 0.5, 0], ["I", "1f", 0, 0.5, 0.5], ["I", "1g", 0.5, 0, 0.5]], "relaxed_in": "r²SCAN+rVV10", "starting_structure": "a calculated one from the Alexandria database"}, "values": {"unscreened_plasma_energy_of_free_electrons_eV": 2.84, "least_unscreened_plasma_energy_over_polarisations_eV": 1.78, "polarisation_of_plasmon_and_onset": "in the direction in which the crystal conducts best", "lowest_plasmon_eV": 11.8, "interband_onset_eV": null, "reflectance_percent": {"450 nm": 29, "550 nm": 25, "633 nm": 21, "650 nm": 21}, "permittivity_at_633_nm": {"ε1": 4.3, "ε2": 4.2}, "dip_in_reflectance": {"wavelength_nm": 700, "reflectance_percent": 20}, "interband_ε2": {"0.5 eV": 29, "0.75 eV": 9.3, "1 eV": 15, "1.25 eV": 8.1, "1.5 eV": 4.2, "2 eV": 4.3, "3 eV": 8.3, "5 eV": 6.1}, "colour_CIELAB": {"L*": 56, "a*": 1, "b*": -8, "C*": 8}, "sunlight_absorbed_by_an_opaque_piece_percent": 60, "daylight_through_a_10_nm_film_percent": 60, "width_of_hyperbolic_range_eV": 0.4, "absorption_of_a_small_sphere_in_water_um2_per_um3": {"400 to 700 nm": 13, "700 to 1350 nm": 17}, "mean_interband_ε2_from_800_to_2500_nm": 11}, "ground_state": {"method": "r²SCAN+rVV10", "program": "dft", "energy_above_hull_meV_per_atom": 1, "magnetic_order": "none"}, "notes_on_the_results": {"notes": ["The free electrons' plasma energy is 2.84 eV (3.3 along a, 3.2 along b and 1.8 perpendicular to the ab plane). The plasmon is given for light polarised in the direction in which the crystal conducts best. That polarisation's ε₁ first rises through zero at 1.53 eV, but with an ε₂ of 2.9 that is too damped to count as a plasmon. With such a loss a zero counts only if its width is under a fifth of its energy, and this one's width is 0.40 eV. The lowest zero that is sharp, or has little loss, is the plasmon at 11.80 eV.", "Up to 8 eV, the mean ε₂ of the transitions between bands has local peaks of 16 at 1.0 eV, 8.5 at 3.1 eV and 7.5 at 7.1 eV. For light polarised in the direction in which the crystal conducts best, the ε₂ of the transitions between bands is already over 1 at 0.3 eV, the lowest energy that is looked at, so no onset is given. A clear window, in which it stays under 1 just above the plasmon, is looked for only where the plasmon lies under 5 eV.", "At 633 nm, depending on the polarisation, the reflectance runs from 19 to 26%, a contrast of 7 points.", "Between 0.5 and 5 eV, a small sphere of it in water absorbs with its most prominent peak at 1.36 eV, where its cross-section for each volume is 34 μm² per μm³ and ε is −3.3 + 3.1i for the polarisation that absorbs most. By 5 eV that cross-section has risen further, to 50. The sphere's plasmon needs ε₁ near −3.5 and a small ε₂.", "From 0.53 eV to 0.93 eV the crystal is hyperbolic: ε₁ is negative for one polarisation and positive for another, and in both larger in size than ε₂. The loss matters least at 0.72 eV, where ε is −32 + 14i along b and 18 + 8.0i perpendicular to the ab plane. Its lower end is set by the positive ε₁, and just beyond it ε is 7.8 + 8.3i perpendicular to the ab plane. Its upper end is set by the positive ε₁, and just beyond it ε is 25 + 26i perpendicular to the ab plane."]}, "run_times": {"this_property": ["r²SCAN+rVV10 single point with independent-particle optics (8 atoms, 240 k-points, 120-point k-mesh for the optics, 172 bands, k·p interpolation between the k-points): 81 s on 16 vCPUs (Intel Xeon)."]}}